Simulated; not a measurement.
{"formula": "Sn3As2Te2S4", "space_group": "R-3m", "property": "phonon spectrum", "method": {"name": "harmonic phonons by finite displacements in r²SCAN+rVV10", "program": "Our DFT code for the forces and phonopy 4.13 for the interpolation, with our own scripts for the force constants and sums", "known_error": "In our tests of r²SCAN, 11 of 136 crystals with a measured structure had an imaginary mode, and in 7 crystals whose lowest mode was at 20i to 73i cm⁻¹, VASP's lay within 9 cm⁻¹ of it."}, "notes": ["The force constants are from frozen waves at 4 distinct wavevectors, on a superlattice that is at least 7 Å across.", "The zone's boundary is listed only where a wave doubles the cell.", "The dispersion's lines are in the reciprocal axes of the conventional cell, and run from Γ up to the wave that doubles the primitive cell. A point with * is interpolated, which is least sure for the lowest branches, and can make a real mode imaginary. On a superlattice under 10 Å across, a low mode with * can be off by half or more, as one was in our test of HfVGe. Without the LO–TO splitting, its longitudinal modes may be too low at ζ = 0, and any interpolated point is less sure.", "A negative frequency is an imaginary one.", "Wavevectors q are in the reciprocal axes of the conventional cell.", "The values leave out spin–orbit coupling.", "The remaining notes are on the crystal's structure and ground state.", "The ground state's two gaps alone don't show whether spin–orbit coupling has inverted the bands."], "caution": "Some of these results are doubtful; see the notes after them.", "values": {"has_imaginary_modes": true, "most_imaginary_frequency_cm-1": -58, "most_imaginary_at": "q = (0, 1/2, 1)", "highest_frequency_cm-1": 240, "optical_frequencies_at_gamma_cm-1": [-11, -11, 20, 20, 40, 40, 46, 57, 57, 66, 66, 68, 103, 104, 104, 131, 131, 135, 141, 160, 160, 186, 186, 197, 197, 200, 203, 229, 235, 237], "frequencies_at_zone_boundary_cm-1": {"q = (0, 1/2, 1)": [-58, -19, 42, 46, 49, 62, 64, 67, 68, 69, 71, 76, 77, 82, 83, 91, 100, 102, 117, 122, 135, 136, 138, 155, 171, 174, 182, 195, 199, 200, 203, 206, 222], "q = (1/2, 0, 1/2)": [-55, -34, 32, 48, 53, 62, 63, 68, 69, 69, 70, 73, 77, 85, 86, 92, 97, 102, 117, 119, 136, 139, 140, 155, 172, 173, 182, 195, 199, 199, 202, 206, 222], "q = (0, 0, 3/2)": [10, 10, 15, 15, 21, 36, 38, 38, 51, 51, 56, 56, 66, 66, 72, 89, 89, 102, 133, 133, 136, 160, 160, 187, 187, 197, 197, 200, 201, 207, 226, 234, 239]}, "dispersion_cm-1": {"(ζ, 0, 0)": {"ζ = 0": [-11, -11, 0, 0, 0, 20, 20, 40, 40, 46, 57, 57, 66, 66, 68, 103, 104, 104, 131, 131, 135, 141, 160, 160, 186, 186, 197, 197, 200, 203, 229, 235, 237], "ζ = 3/4*": [23, 31, 40, 42, 54, 55, 61, 65, 67, 73, 82, 86, 94, 101, 103, 103, 113, 128, 130, 141, 152, 153, 161, 168, 170, 170, 175, 178, 182, 190, 196, 202, 212], "ζ = 3/2": [-58, -19, 42, 46, 49, 62, 64, 67, 68, 69, 71, 76, 77, 82, 83, 91, 100, 102, 117, 122, 135, 136, 138, 155, 171, 174, 182, 195, 199, 200, 203, 206, 222]}, "(ζ, ζ, 0)": {"ζ = 0": [-11, -11, 0, 0, 0, 20, 20, 40, 40, 46, 57, 57, 66, 66, 68, 103, 104, 104, 131, 131, 135, 141, 160, 160, 186, 186, 197, 197, 200, 203, 229, 235, 237], "ζ = 1/3*": [40, 40, 44, 52, 53, 65, 65, 91, 91, 96, 96, 101, 101, 109, 110, 116, 117, 119, 120, 130, 130, 145, 147, 162, 165, 165, 167, 169, 169, 177, 180, 185, 185], "ζ = 1/2": [-58, -19, 42, 46, 49, 62, 64, 67, 68, 69, 71, 76, 77, 82, 83, 91, 100, 102, 117, 122, 135, 136, 138, 155, 171, 174, 182, 195, 199, 200, 203, 206, 222]}, "(0, 0, ζ)": {"ζ = 0": [-11, -11, 0, 0, 0, 20, 20, 40, 40, 46, 57, 57, 66, 66, 68, 103, 104, 104, 131, 131, 135, 141, 160, 160, 186, 186, 197, 197, 200, 203, 229, 235, 237], "ζ = 3/4*": [6, 6, 13, 18, 18, 29, 29, 41, 42, 42, 56, 56, 66, 66, 71, 98, 98, 103, 132, 132, 135, 160, 160, 170, 187, 187, 197, 197, 201, 203, 228, 235, 240], "ζ = 3/2": [10, 10, 15, 15, 21, 36, 38, 38, 51, 51, 56, 56, 66, 66, 72, 89, 89, 102, 133, 133, 136, 160, 160, 187, 187, 197, 197, 200, 201, 207, 226, 234, 239]}}, "density_of_states": {"bin_width_cm-1": 20, "percent_of_modes": [1, 5, 11, 14, 12, 11, 8, 8, 12, 12, 4, 1], "percent_imaginary": 0.8}, "mean_frequency_cm-1": null, "zero_point_energy_meV_per_atom": null, "vibrational_entropy_J_per_K_mol_atoms": null, "isochoric_heat_capacity_J_per_K_mol_atoms": null}, "structure": {"cell": {"a": 3.999, "c": 59.01}, "sites": [["Sn", "3a", 0, 0, 0], ["Sn", "6c", 0, 0, 0.2751], ["As", "6c", 0, 0, 0.4461], ["Te", "6c", 0, 0, 0.1939], ["S", "6c", 0, 0, 0.0856], ["S", "6c", 0, 0, 0.3622]], "relaxed_in": "r²SCAN+rVV10", "starting_structure": "a calculated one, made by putting other elements into a structure from the Materials Project or the Crystallography Open Database and relaxing it with the learned potential PET-OMat"}, "ground_state": {"method": "r²SCAN+rVV10", "program": "our DFT code", "energy_above_hull_meV_per_atom": 87, "magnetic_order": "none"}, "notes_on_the_results": {"notes": ["No Born charges could be had, so the LO–TO splitting is left out near Γ, and the top of each band of modes may be too low. So may the highest frequency, and any gap between the bands may be too wide or not be real.", "There are imaginary modes at 3 of the 4 wavevectors that were calculated. The lowest calculated mode is 58i cm⁻¹ at q = (0, 1/2, 1). It has 54% of its kinetic energy on S, 23% on As and 23% on Sn. S moves furthest. So the crystal would distort at 0 K, unless zero-point motion prevents it. Heat can make such a structure stable, which harmonic phonons can't show.", "The sums over the modes don't count as values, since they need every mode to be real. With every imaginary mode, which is 0.8% of all, taken as a real one of the same size, the sums over the zone give a mean frequency of 117 cm⁻¹, a zero-point energy of 21.7 meV per atom, and at 298 K an entropy of 43.3 and a heat capacity of 24.2 J/(K·mol of atoms).", "The remaining notes are on the crystal's structure and ground state.", "In r²SCAN+rVV10, a gap as narrow as this crystal's is often half the real one, or less."]}, "run_times": {"this_property": ["Our DFT code, r²SCAN+rVV10 single point, 43 runs: from 10 s (11 atoms, 392 k-points) to 77 s (22 atoms, 196 k-points) on 16 vCPUs (AMD EPYC), summing to 36 min.", "phonopy, phonon spectrum and thermal properties from given force constants (11 atoms): 2 s on 4 vCPUs (AMD EPYC).", "phonopy, phonon density of states from given force constants (11 atoms): 2 s on 4 vCPUs (AMD EPYC).", "phonopy, phonon dispersion from given force constants (11 atoms): 1 s on 4 vCPUs (AMD EPYC).", "Together these used 9.7 vCPU-hours."]}}